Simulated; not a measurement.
{"material": "amorphous Al₅₂Si₃₅Hf₁₃ oxynitride with 50% N", "nominal_atomic_percent": {"Al": 21.74, "Hf": 5.43, "N": 29.1, "O": 29.1, "Si": 14.63}, "how_its_cells_were_made": "The learned potential PET-MAD-S 1.6 cooled 6 melts of about 100 atoms (starting temperature 3800 to 4200 K) at 84 to 93 K/ps, with its pressure corrected to DFT's, to 45% of their starting temperature, and then to 300 K in a few ps. VASP, in r²SCAN+rVV10 without spin, then relaxed each glass's atoms and volume at 0 K. Springs kept the hot anions from pairing. So fast a quench leaves more disorder than a real glass has, and the composition may really crystallise or unmix.", "cell": "Number 4 of 6. One cell's values scatter about the glass's.", "atoms_in_the_cell": {"Al": 22, "Hf": 6, "N": 30, "O": 30, "Si": 15}, "structure": {"method": "A learned potential's quench, last relaxed in r²SCAN+rVV10 by our DFT code.", "cubic_cell_side_angstrom": 10.453, "positions_angstrom": {"Al": [[0.43, 6.84, 1.49], [3.82, 1.84, 7.31], [2.04, 6.94, 3.83], [2.88, 9.75, 4.6], [7.19, 2.35, 6.29], [8.94, 0.48, 7.62], [6.13, 8.94, 1.37], [6.59, 3.54, 3.81], [8.53, 7.87, 6.95], [2.86, 3.98, 9.68], [1.78, 6.57, 9.63], [3.85, 2.41, 3.11], [0.89, 4.03, 2.89], [2.88, 8.81, 1.54], [0.19, 3.92, 7.99], [7.99, 8.67, 9.51], [3.42, 9.49, 9.05], [6.55, 5.65, 5.92], [9.03, 0.89, 0.05], [8.32, 7.36, 3.95], [6.05, 10.04, 7.53], [8.26, 10.25, 4.66]], "Hf": [[3.27, 4.46, 5.23], [0.31, 2.11, 5.59], [3.6, 7.43, 6.93], [5.02, 6.73, 10.23], [4.29, 1.39, 10.35], [5.05, 6.55, 2.96]], "N": [[0.44, 2.15, 7.6], [9.49, 10.12, 3.18], [4.26, 3.11, 8.7], [6.42, 9.8, 4.55], [5.58, 1.27, 6.42], [5.22, 8.61, 6.69], [6.44, 6.9, 4.48], [8.73, 1.22, 5.9], [8.27, 1.57, 8.95], [8.21, 1.69, 1.54], [8.83, 9.56, 0.38], [0.09, 3.2, 1.46], [2.05, 8.01, 8.43], [4.56, 7.98, 1.66], [3.93, 0.75, 4.05], [7.83, 9.45, 7.82], [2.75, 0.67, 8.35], [9.84, 3.23, 3.92], [7.44, 4.03, 5.35], [9.12, 4.35, 8.92], [4.79, 5.18, 6.61], [10.38, 4.39, 6.21], [2.66, 2.6, 0.46], [7.75, 4.11, 2.49], [1.96, 6.19, 5.53], [1.87, 8.86, 3.21], [9.43, 6.04, 4.6], [6.59, 1.72, 3.74], [10.35, 7.49, 6.77], [0.42, 1.04, 10.12]], "O": [[6.77, 3.41, 7.78], [1.79, 7.68, 0.74], [4.32, 7.91, 8.87], [8.57, 8.58, 5.22], [2.35, 3.32, 3.57], [0.15, 6.09, 10.38], [7.43, 8.45, 2.49], [4.11, 8.17, 4.49], [5.72, 5.43, 1.4], [5.97, 0.2, 1.22], [0.23, 10.05, 7.77], [9.62, 7.64, 2.34], [8.11, 5.84, 0.5], [5.82, 5.42, 9.05], [1.15, 0.46, 4.72], [1.05, 5.8, 2.74], [2.26, 8.98, 6.15], [5.1, 2.34, 1.68], [6.96, 3.52, 10.37], [1.59, 4.78, 8.67], [1.37, 0.84, 2.15], [7.54, 6.48, 6.97], [5.11, 0.04, 8.96], [3.24, 5.65, 10.24], [3.28, 10.06, 0.34], [3.39, 5.84, 3.49], [2.82, 2.8, 6.17], [8.88, 7.27, 8.96], [6.53, 8.13, 10.33], [4.85, 3.78, 3.97]], "Si": [[1.14, 1.94, 0.89], [7.89, 3.19, 9.06], [5.69, 8.4, 5.09], [0.72, 10.26, 3.24], [7.14, 4.68, 1.05], [1.09, 0.94, 8.57], [1.01, 8.63, 7.26], [5.32, 4.29, 8.04], [8.9, 9.08, 1.95], [5.5, 0.75, 4.7], [0.23, 6.12, 5.84], [9.07, 2.95, 2.32], [9.11, 4.43, 4.98], [9.11, 5.85, 9.68], [6.59, 1.47, 2.04]]}}, "density": {"method": "The volume that VASP's r²SCAN+rVV10 gave after the learned potential's quench.", "known_error": "It was 4% from the measured density (root mean square) in 45 oxide glasses and dense films.", "g_per_cm3": 4.34}, "thermal_conductivity": {"method": "Calculated by the harmonic theory of Allen and Feldman, in r²SCAN+rVV10 without spin, by our plane-wave PAW DFT code. That relaxed the cell's atoms again at its volume, to 0.003 eV/Å, and found its force constants by perturbation theory, at 500 eV and Γ. They were interpolated to 4×4×4 wavevectors, with the long-ranged forces of the Born charges. A mode's diffusivity sums its couplings to the others by the heat flux, and we gave that sum's delta function a Gaussian's standard deviation of 1.5 meV, which is four spacings of the lower half of the modes. The modes have Bose–Einstein statistics, and the structure is frozen at every temperature. Anharmonicity, the long free paths of sound waves, any electrons' heat and a film's interfaces are left out.", "known_error": "It usually reads low, and it failed its check on films. For about 55 bulk oxide glasses at room temperature, it gave a median 0.8 of the measured value, and 0.65 to 1.1 for eight in ten. About a quarter of those were measured as diffusivities, which we multiplied by our own heat capacities. For 19 oxide and nitride films the median was 0.8 too, but that range was 0.5 to 1.6, and it predicted the changes between one laboratory's films no better than assuming none. In–Zn and In–Ga–Zn oxides read 0.45 to 0.75, and no oxide of Hf or Zr could be checked. Other temperatures are nearly unchecked, and the cold values can be much lower still, as Si₃N₄'s was at 100 K.", "at_300_k_w_per_m_k": 1.12, "along_x_y_and_z_at_300_k_w_per_m_k": [1.13, 1.11, 1.11], "by_temperature_w_per_m_k": {"100 K": 0.412, "150 K": 0.666, "200 K": 0.863, "250 K": 1.01, "300 K": 1.12, "400 K": 1.26, "500 K": 1.34, "600 K": 1.4}}, "dielectric_response": {"method": "Perturbation theory in r²SCAN+rVV10 by our DFT code, on a shifted 2×2×2 mesh, with the ions' part from the harmonic modes at Γ. One soft mode can dominate that part in a cell.", "known_error": "These weren't themselves checked against measurements. In 356 oxide cells both constants were a median 2% above those of a method in VASP, whose static constant erred by about 25% against measured oxides. That one was 1.6 to 1.8 times too high for five of nine films with much La or Zr, and only 0.4 to 0.6 of the four highest measured constants, those of Nb₂O₅, SrTa₂O₆, LaLuO₃ and a bismuth borate.", "electronic_dielectric_constant": 3.9, "static_dielectric_constant": 11.8, "mean_born_charges_e": {"Al": 2.83, "Hf": 4.44, "N": -2.44, "O": -2.13, "Si": 3.21}}, "run_times": ["r²SCAN+rVV10 relaxation, perturbation theory with a field and Allen–Feldman sums in our DFT code (103 atoms): 437 s on 16 vCPUs (AMD EPYC)."]}